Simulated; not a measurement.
{"formula": "ZnAlPSe", "space_group": "R3m", "property": "point defect", "of": {"defect": "P vacancy"}, "method": {"name": "r²SCAN supercell at one k-point, searched from several starting structures in PBEsol, corrected for its size, and set against HSE06's band edges", "program": "VASP 6.6.1, with our DFT code for the band edges and the permittivity, and pydefect 0.10.1 for the correction", "known_error": "Seven anion vacancies' levels were 0.6 eV from measured ones on average; formation energies were 0.5 eV off for Schottky and Frenkel pairs, nearly all in halides, and a like calculation of neutral oxygen vacancies was 0.8 eV off."}, "notes": ["Charges from +3 to −3 were calculated, in a supercell of 48 atoms whose images lie 10.4 Å apart. There, at one mean-value k-point, away from Γ, VASP relaxed 20 defect structures with PBEsol, and then, with r²SCAN, the best at each charge that the defect held. A relaxation stops, often at its first step in the second functional, once it is predicted to gain under 4 meV more in the first or 8 meV in the second, and that gain is counted. One that runs out of steps may have up to 50 meV left. The size correction (after Kumagai and Oba) uses a static permittivity of 9.4 to 9.6 by axis.", "The remaining notes are on the crystal's structure and ground state.", "The gap in r²SCAN is typically 20 to 30% too narrow, by our tests."], "caution": "Some of these results are doubtful; see the notes after them.", "structure": {"cell": {"a": 3.924, "c": 19.337}, "sites": [["Zn", "3a", 0, 0, 0], ["Al", "3a", 0, 0, 0.4908], ["P", "3a", 0, 0, 0.1207], ["Se", "3a", 0, 0, 0.617]], "relaxed_in": "r²SCAN", "starting_structure": "a calculated one, made by putting other elements into a structure from the Materials Project or the Crystallography Open Database and relaxing it with the learned potential PET-OMat"}, "values": {"host_band_gap_eV": 2.91, "stable_charges": [3, 1, 0, -1, -2, -3], "further_charges_may_be_stable": true, "transition_levels": [{"charges": "+3/+1", "above_valence_band_eV": 0.67, "below_conduction_band_eV": 2.24}, {"charges": "+1/0", "above_valence_band_eV": 1.48, "below_conduction_band_eV": 1.43}, {"charges": "0/-1", "above_valence_band_eV": 1.67, "below_conduction_band_eV": 1.24}, {"charges": "-1/-2", "above_valence_band_eV": 2.06, "below_conduction_band_eV": 0.85}, {"charges": "-2/-3", "above_valence_band_eV": 2.76, "below_conduction_band_eV": 0.15}], "formation_energy_with_fermi_level_at_valence_band_top_eV": {"+3": 0.36, "+2": 1.17, "+1": 1.7, "0": 3.19, "-1": 4.86, "-2": 6.92, "-3": 9.69}, "formation_energy_with_fermi_level_in_mid_gap_eV": 3.16, "growth_for_these_energies": {"favours_the_defect": "most", "chemical_potentials_from_elements_at_0_K_eV": {"P": -1.42}, "in_equilibrium_with": ["the phases into which the crystal would decompose, in its place", "elemental Zn", "solid AlP from the Materials Project", "solid ZnSe from the Materials Project", "solid ZnAl₂Se₄ from the Materials Project"]}, "opposite_growth": {"chemical_potentials_from_elements_at_0_K_eV": {"P": -0.03}, "in_equilibrium_with": ["the phases into which the crystal would decompose, in its place", "solid AlP from the Materials Project", "solid ZnSe from the Materials Project", "solid ZnAl₂Se₄ from the Materials Project", "solid ZnP₂ from the Materials Project"], "adds_to_formation_energy_eV": 1.39}, "unpaired_electrons": {"+3": 0, "+1": 0, "0": 1, "-1": 0, "-2": 1, "-3": 0}, "capture_of_a_carrier": {"charge_before": 0, "captures": "hole", "zero_phonon_line_eV": 1.48, "relaxation_energy_eV": 0.52, "mean_phonon_energy_meV": 25, "huang_rhys_factor": 20.7, "classical_barrier_to_nonradiative_capture_eV": 0.44, "emission_peak_if_radiative_eV": 0.96, "emission_width_at_300_K_eV": 0.4}}, "ground_state": {"method": "r²SCAN", "program": "our DFT code", "energy_above_hull_meV_per_atom": 9, "magnetic_order": "none"}, "notes_on_the_results": {"notes": ["Aligned by the mean electrostatic potential, HSE06's valence-band top lies 0.33 eV below r²SCAN's, and its conduction-band bottom 0.10 eV above r²SCAN's, whose gap is 2.49 eV with the supercell's settings. Unless it is said below, a deep level stays put while those edges move, so its depth changes by that edge's shift.", "The level (+3/+1) takes more than one electron at once (negative U), and there the charge +2 lies 0.14 eV higher.", "At a charge of +3, its nearest Zn (at first 2.33 Å away) moves about 0.7 Å outwards, and its 3 nearest Al (at first 2.37 Å away) move about 0.65 Å outwards. At a charge of +1, its nearest Zn (at first 2.33 Å away) moves about 0.65 Å inwards, and its 3 nearest Al (at first 2.37 Å away) move by up to 0.3 Å outwards and 0.2 Å inwards. At a charge of 0, with one unpaired electron and 61% of the atoms' spin on two Al and one Zn, one Zn atom nearby moves 1.1 Å towards the site, and then has 3 Se at 2.70 to 2.93 Å and 2 Al at 2.83 Å. At a charge of −1, one Zn atom nearby moves 1.0 Å towards the site, and then has 1 Al at 2.56 Å and 2 Se at 2.60 Å. At a charge of −2, with one unpaired electron and 53% of the atoms' spin on one Zn and one Al, one Zn atom nearby moves 2.2 Å, into the empty site, and then has 3 Al at 2.40 to 2.50 Å.", "These energies put the crystal 9 meV per atom above its competing phases of other formulas, which is within the functional's error, so it is taken as level with them, which narrows the chemical potentials' range or fixes them.", "At a charge of 0 the defect can capture a hole from the valence-band top, which frees 1.48 eV. The atoms then move, by 6.6 amu^½ Å in mass-weighted distance, and give 0.52 eV to phonons, so the emission peaks at 0.96 eV. Of that relaxation, 0.07 eV is the correction for the cell's size, mostly for the ions' polarisation beyond it. The motion and its forces are only those within the cell. By the forces that set off that motion, the phonons' mean energy is 25 meV, and so the Huang–Rhys factor is 21. That makes the band 0.27 eV wide at half its height in the cold, and 0.40 eV at 300 K. The two states' parabolas cross 0.44 eV up, which is the classical barrier to capture without light. Any error in HSE06's gap passes into these energies. Stiff modes rule the phonons' mean energy, so the Huang–Rhys factor is a lower bound. In our tests in GaN, this method's emission peaks were 0.15 to 0.9 eV too low.", "That near the conduction-band bottom, and at so high a charge, (−2/−3) may not lie in the gap at all, given the error of the correction for the cell's size.", "With the Fermi level at the valence-band top, Se on P's site and a distant vacancy of Se together cost 1.9 eV less, so there this vacancy may turn into such a pair.", "The size correction reaches 2.2 eV, so the energy at a charge of −3 is less sure. The charge 0 is stable by only 0.09 eV, which is within this method's error, so it may not be stable at all. Its structure at a charge of −3 isn't described here, and may differ by bonds that are broken or made. At a charge of −2 it has in effect become Zn on P's site beside a vacancy of Zn. No barrier to that change was calculated, so a plain vacancy may persist, with other levels. Only the nearest neighbours are listed, so longer bonds may be left out. HSE06 often makes so wide a gap too narrow, by a few tenths of an eV or, in the widest, by over 2 eV, so levels may lie further from one edge or both than is given, and one just inside the true gap may be missed. The edges' error also passes into the formation energies of charged states, and of those with a shallow or localised carrier."]}, "run_times": {"this_property": ["Our DFT code, r²SCAN single point (4 atoms, 108 k-points): 4 s on 4 vCPUs (Intel Xeon 6975P-C).", "Our DFT code, HSE06 single point (4 atoms, 108 k-points): 13 s on 16 vCPUs (AMD EPYC).", "Our DFT code, r²SCAN single point with band energies (4 atoms, 256 k-points, bands at 4 k-points): 7 s on 4 vCPUs (AMD EPYC).", "Our DFT code, r²SCAN DFPT Γ-point phonons, permittivity and Born charges with their ground state (4 atoms, 196 k-points, further k-points of its own for the field's response): 34 s on 4 vCPUs (AMD EPYC).", "pydefect, finite-size charge corrections, 25 runs: 2 to 3 s each on 4 vCPUs (AMD EPYC), summing to 56 s.", "Its runs, timed or not, include those on the perfect crystal, and any on an element, but not those behind its hull of competing phases."]}}